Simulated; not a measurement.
{"formula": "CaGeO3", "space_group": "Pnma", "property": "the elastic constants, and the bulk, shear and Young's moduli", "method": {"name": "small strains, starting from the crystal as relaxed in revPBE+D3", "program": "our DFT code", "run_in": "revPBE+D3", "as_run": ["Our DFT code strained the relaxed crystal, in revPBE+D3."], "in_general": "The cell is strained slightly along each independent direction, its atoms are relaxed, and the elastic constants are read from the stresses, in the ground state's own method and magnetic order. The moduli are Hill's means for a dense polycrystal at 0 K. They say how a perfect crystal gives at first, and nothing of when it yields or breaks. Our DFT code, VASP or ABINIT gives the forces and stresses, and our own scripts fit the constants to them. Outside our DFT code they also relax the atoms, and they correct VASP's stress for its cutoff."}, "notes": ["Our DFT code strained the relaxed crystal, in revPBE+D3."], "values": {"bulk_modulus_in_GPa": 172, "shear_modulus_in_GPa": 105, "Young's_modulus_in_GPa": 261}, "structure": {"cell": {"a": 5.33, "b": 7.495, "c": 5.289}, "sites": [["Ca", "4c", 0.0401, 0.25, 0.4917], ["Ge", "4a", 0, 0, 0], ["O", "4c", 0.4853, 0.25, 0.5746], ["O", "8d", 0.2111, 0.5387, 0.7096]], "relaxed_in": "revPBE+D3", "starting_structure": "a calculated one from the Materials Project"}, "notes_on_the_results": {"notes": ["Elastic constants in GPa (atoms relaxed under strains of about 1%, x along a and y in the plane of a and b): C₁₁ = 298, C₁₂ = 107, C₁₃ = 101, C₂₂ = 298, C₂₃ = 120, C₃₃ = 301, C₄₄ = 116, C₅₅ = 89.6, C₆₆ = 134.", "A polycrystal, by Hill's mean: bulk modulus 172 GPa, shear modulus 105 GPa, Young's modulus 261 GPa, Poisson's ratio 0.25."]}, "run_times": {"this_calculation": ["Our DFT code, revPBE+D3 relaxation in a fixed cell for the elastic constants, 7 runs (20 atoms, 96 k-points): from 6 s (1 step) to 30 s (3 steps) on 16 vCPUs, summing to 86 s."]}}